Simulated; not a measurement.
{"material": "amorphous Si₄₃Al₃₄Zr₂₃ oxynitride with 11% N", "family": "silicate glasses and oxynitrides", "design": {"base": "Si", "second": "Al", "second_percent": 34, "third": "Zr", "third_percent": 23, "fourth": null, "fourth_percent": 0, "nitrogen": 11}, "nominal_atomic_percent": {"Al": 12.43, "N": 6.98, "O": 56.45, "Si": 15.72, "Zr": 8.41}, "method": "One cell of this glass, which learned potentials quenched from the melt and DFT then relaxed. One cell's values scatter about the glass's. Springs kept the hot anions from pairing. So fast a quench leaves more disorder than a real glass has, and the composition may really crystallise or unmix. VASP then calculated the cells in r²SCAN+rVV10 at one k-point, without spin. A cell counts as relaxed if no force is over 0.15 eV/Å. A learned potential proposes how the ions follow a strain or a field, and directions in which it slides are pinned. That can leave one cell's modulus a fifth too high. The moduli are Voigt's averages, an upper bound. Neighbours are counted within 1.32 times the cation's usual distance to its three nearest anions, and their means are over the cations. The mean bond length averages each kind of bond's median. The formation energy is from the elements' crystals and molecules, whose runs had their own cutoff and k-meshes, with no correction. The electrons' responses are plain r²SCAN's. The spectrum is of independent electrons on a finer mesh, with the empty bands raised by HSE06's shift. Tauc's line is fitted where α is 30,000 to 200,000 per cm, and no gap is given where it ends well below the cells' lowest transitions. The index is at 633 nm, from ε∞ in a finite field, with that spectrum's dispersion.", "check_against_measurements": {"summary": "Against measurements on dense films and bulk glasses of oxides and oxynitrides, this method's mean error, and its root-mean-square error in a change, were: density 1% low and 5% (45 cases); Young's modulus 18% low and 21% (29 cases); index 1% high and 3% (34 cases); dielectric constant κ 3% low and 37% (76 cases); Tauc gap 13% low and 23% (31 cases, and 1 with no value). Over amorphous materials of all sorts, they were 1% high and 2% for 50 bond lengths, and 1% high and 13% for 53 coordination numbers. No formation energy or thermal conductivity was compared.", "properties": {"density": {"bar": "met", "least_change_taken_as_resolved": "12%"}, "Young's modulus": {"bar": "missed, with an error in a change of 21% (23% among films), against a bar of 11% and 64% for predicting no change", "least_change_taken_as_resolved": "26%"}, "refractive index": {"bar": "missed, with an error in a change of 4.1% among films, against a bar of 3.5% and 19% for predicting no change", "least_change_taken_as_resolved": "7%"}, "dielectric constant κ": {"bar": "missed, with an error in a change of 37% (45% among films), against a bar of 15% and 90% for predicting no change", "least_change_taken_as_resolved": "45%"}, "Tauc gap": {"bar": "missed, with an error in a change of 23%, against a bar of 9% and 39% for predicting no change", "least_change_taken_as_resolved": "26%"}, "mean bond length": {"bar": "missed, with an error in a change of 2.7% among films, against a bar of 2% and 22% for predicting no change", "least_change_taken_as_resolved": "4%"}, "mean coordination number": {"bar": "missed, with an error in a change of 13% (15% among films), against a bar of 10% and 69% for predicting no change", "least_change_taken_as_resolved": "17%"}}}, "atoms_in_the_cell": {"Al": 13, "N": 7, "O": 55, "Si": 15, "Zr": 8}, "density_g_per_cm3": 3.518, "youngs_modulus_gpa": 120.764, "mean_coordination": 4.639, "mean_bond_length_angstrom": 1.836, "formation_energy_ev_per_atom": -2.918, "bulk_modulus_gpa": 85.093, "shear_modulus_gpa": 47.791, "failures": [], "structure_from_the_learned_potential": {"cubic_cell_side_angstrom": 10.619, "positions_angstrom": {"Al": [[5.038, 10.273, 10.583], [0.301, 0.999, 0.735], [10.402, 8.047, 9.798], [9.53, 6.607, 1.148], [7.654, 8.835, 1.451], [2.812, 6.054, 6.75], [8.369, 8.108, 4.677], [3.277, 7.873, 4.007], [6.174, 6.867, 2.714], [5.969, 9.734, 3.711], [1.571, 4.011, 4.864], [8.821, 3.532, 1.257], [0.503, 6.835, 5.46]], "N": [[5.107, 1.095, 9.479], [1.175, 2.754, 7.627], [0.032, 8.002, 1.048], [2.987, 4.307, 6.035], [9.768, 9.855, 5.103], [7.36, 6.575, 4.071], [6.148, 0.909, 3.186]], "O": [[7.856, 7.128, 1.249], [3.651, 1.764, 6.765], [7.84, 3.412, 2.797], [8.813, 1.12, 3.338], [8.855, 8.509, 9.009], [8.271, 4.241, 5.683], [1.449, 5.61, 7.8], [2.174, 8.481, 2.801], [9.755, 5.056, 1.995], [10.304, 2.57, 1.444], [8.249, 8.088, 6.573], [2.156, 4.339, 3.24], [5.451, 3.946, 4.497], [1.282, 8.579, 9.141], [0.953, 4.382, 10.103], [6.289, 7.985, 8.347], [7.965, 6.007, 8.272], [0.409, 8.12, 6.629], [9.305, 10.546, 0.47], [7.655, 1.823, 0.967], [3.311, 3.488, 8.756], [5.643, 5.525, 1.68], [8.343, 4.223, 10.362], [3.812, 9.173, 10.03], [5.454, 3.873, 10.304], [6.839, 9.983, 0.29], [3.711, 7.32, 7.561], [5.534, 5.673, 7.295], [6.276, 2.809, 7.572], [0.169, 5.058, 5.333], [3.346, 4.814, 0.917], [6.053, 0.266, 6.958], [4.45, 6.654, 3.503], [6.08, 8.62, 2.357], [9.85, 7.109, 4.286], [0.519, 2.594, 4.884], [0.062, 0.164, 7.367], [3.573, 1.191, 3.897], [4.434, 9.214, 4.493], [9.85, 4.274, 8.175], [2.269, 0.392, 8.825], [1.956, 10.063, 5.712], [4.556, 2.858, 2.058], [1.579, 10.124, 0.582], [8.607, 9.17, 2.907], [9.841, 6.296, 9.983], [0.023, 1.477, 9.669], [0.32, 10.412, 2.564], [8.554, 1.579, 6.248], [7.701, 0.89, 8.906], [2.09, 2.158, 0.786], [4.852, 6.42, 9.841], [2.284, 6.914, 5.198], [4.269, 0.477, 1.32], [7.152, 9.509, 4.947]], "Si": [[9.591, 10.345, 3.509], [4.839, 5.216, 0.278], [7.866, 7.628, 8.075], [6.159, 1.336, 8.226], [8.932, 5.156, 9.236], [1.056, 9.06, 1.815], [2.31, 9.629, 9.742], [4.591, 1.354, 2.642], [5.067, 6.885, 8.291], [0.451, 9.659, 6.187], [7.958, 0.564, 10.505], [7.501, 1.793, 2.689], [2.915, 3.106, 7.237], [0.892, 1.171, 8.399], [0.892, 4.292, 8.52]], "Zr": [[1.347, 3.865, 1.32], [4.211, 4.627, 3.135], [6.289, 4.239, 6.239], [9.862, 3.004, 6.265], [8.038, 10.353, 6.551], [8.818, 5.265, 3.984], [3.715, 0.218, 5.597], [4.015, 2.512, 10.442]]}}, "structure_relaxed_by_dft": {"cubic_cell_side_angstrom": 10.539, "positions_angstrom": {"Al": [[4.897, 10.211, 10.489], [0.711, 1.141, 0.927], [9.996, 8.355, 9.821], [9.483, 6.56, 1.118], [7.659, 8.82, 1.382], [2.973, 5.958, 6.713], [8.384, 8.009, 4.549], [3.324, 7.807, 4.018], [6.252, 6.819, 2.587], [5.999, 9.643, 3.713], [1.575, 3.908, 4.833], [8.867, 3.45, 1.185], [0.575, 6.731, 5.429]], "N": [[5.069, 1.107, 9.383], [1.054, 2.719, 7.708], [0.107, 7.896, 1.074], [2.956, 4.167, 5.995], [9.776, 9.762, 5.106], [7.372, 6.463, 3.975], [6.158, 0.881, 3.115]], "O": [[7.8, 7.078, 1.26], [3.577, 1.685, 6.862], [7.801, 3.363, 2.643], [8.804, 1.167, 3.414], [8.638, 8.575, 8.558], [8.19, 4.163, 5.63], [1.526, 5.567, 7.712], [2.183, 8.464, 2.879], [9.781, 5.003, 1.92], [10.366, 2.584, 1.546], [8.174, 7.692, 6.318], [2.181, 4.329, 3.237], [5.487, 3.945, 4.533], [1.016, 8.695, 9.114], [0.795, 4.466, 10.048], [6.143, 7.975, 8.056], [7.63, 5.871, 8.182], [0.439, 8.006, 6.595], [8.962, 9.756, 0.236], [7.866, 1.586, 0.915], [3.209, 3.497, 8.752], [5.628, 5.476, 1.631], [8.315, 4.158, 10.251], [3.726, 9.067, 9.909], [5.422, 3.917, 10.139], [6.617, 9.875, 0.249], [3.466, 7.499, 7.574], [4.998, 5.701, 7.162], [6.24, 2.827, 7.485], [0.175, 4.962, 5.283], [3.313, 4.856, 0.879], [5.96, 0.257, 6.84], [4.499, 6.618, 3.451], [6.101, 8.572, 2.343], [9.879, 7.016, 4.19], [0.526, 2.487, 4.887], [0.046, 0.132, 7.385], [3.64, 1.223, 3.947], [4.473, 9.125, 4.491], [9.733, 4.406, 8.042], [2.226, 0.463, 8.873], [2.032, 9.971, 5.769], [4.601, 2.882, 2.045], [1.677, 10.055, 0.668], [8.587, 9.139, 2.897], [9.524, 6.465, 9.828], [10.468, 1.223, 9.831], [0.319, 10.407, 2.496], [8.474, 1.49, 6.284], [7.633, 0.799, 8.755], [2.136, 2.264, 0.829], [4.829, 6.492, 9.765], [2.365, 6.788, 5.159], [4.186, 0.528, 1.31], [7.179, 9.418, 4.95]], "Si": [[9.566, 10.302, 3.541], [4.807, 5.245, 0.238], [7.685, 7.488, 7.809], [6.084, 1.328, 8.096], [8.772, 5.187, 9.139], [1.083, 8.974, 1.846], [2.22, 9.554, 9.676], [4.594, 1.369, 2.641], [4.837, 7.005, 8.216], [0.529, 9.552, 6.206], [7.861, 0.349, 10.315], [7.517, 1.734, 2.63], [2.832, 3.043, 7.243], [0.789, 1.142, 8.475], [0.841, 4.345, 8.461]], "Zr": [[1.351, 4.047, 1.338], [4.242, 4.616, 3.16], [6.245, 4.349, 6.259], [9.765, 2.94, 6.241], [8.069, 10.169, 6.605], [8.815, 5.173, 3.937], [3.818, 0.195, 5.653], [4.022, 2.532, 10.369]]}}, "run_times": ["melt and quench on the learned potential PET-MAD-S 1.6 (with VASP's single points, to correct its pressure), 6 runs (98 to 104 atoms): 8,809 to 10,772 s each on 4 vCPUs (AMD EPYC).", "r²SCAN+rVV10 relaxation in VASP, 6 runs (98 to 104 atoms): 280 to 660 s each on 16 vCPUs (AMD EPYC, Intel Xeon).", "r²SCAN response to a field in VASP, 4 runs (99 to 104 atoms): 673 to 2,605 s each on 16 vCPUs (AMD EPYC, Intel Xeon).", "r²SCAN+rVV10 force constants in VASP, 4 runs (99 to 104 atoms): 432 to 599 s each on 16 vCPUs (AMD EPYC).", "r²SCAN+rVV10 elastic constants in VASP, 6 runs (98 to 104 atoms): 692 to 1,180 s each on 16 vCPUs (AMD EPYC).", "HSE06 levels in VASP, 4 runs (99 to 104 atoms): 117 to 202 s each on 16 vCPUs (AMD EPYC, Intel Xeon).", "r²SCAN optical spectrum in VASP, 4 runs (99 to 104 atoms): 484 to 988 s each on 16 vCPUs (AMD EPYC, Intel Xeon)."]}